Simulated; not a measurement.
{"formula": "ReO3", "space_group": "Pm-3m", "property": "plasma frequency and Fermi velocity", "method": {"name": "r²SCAN", "program": "The DFT code and BoltzTraP2 26.3.1", "known_error": "In our tests on 28 metals, its plasma frequencies missed the measured ones by 13% in the median and were mostly too high, most of all in the magnets Fe and FeSn, at 1.7 and 2.6 times the measured."}, "notes": ["BoltzTraP2 interpolated the bands from 146 irreducible k-points. The sums over the Fermi surface are at 300 K, without spin–orbit coupling. The plasma frequency is Drude's, unscreened. All electrons are taken to have one mean free path λ, which isn't calculated. Correlations that make electrons heavier are left out."], "values": {"plasma_frequency_eV": 5.86, "rms_fermi_velocity_1e5_m_per_s": 9.06, "resistivity_times_mean_free_path_1e-16_ohm_m2": 13.0}, "structure": {"cell": {"a": 3.746}, "sites": [["Re", "1a", 0, 0, 0], ["O", "3d", 0.5, 0, 0]], "relaxed_in": "r²SCAN", "starting_structure": "a calculated one from the Materials Project"}, "measured": ["The measured plasma energy is 5.5 eV, by Drude analysis of optical data, on a bulk sample (assessed by Ghosh et al., Journal of the American Chemical Society, 2019)."], "ground_state": {"method": "r²SCAN", "program": "dft", "energy_above_hull_meV_per_atom": 0, "magnetic_order": "none"}, "notes_on_the_results": {"notes": ["On their own k-mesh, these sums have 0.21 states per eV and atom at the Fermi level.", "The remaining notes are on the crystal's structure and ground state.", "The crystal's relaxation began in space group Im-3 with 16 atoms in the primitive cell, and ended within 0.03 Å of the higher symmetry of space group Pm-3m."]}, "run_times": {"this_property": ["r²SCAN single point with band energies, 3 runs (4 atoms, 864 k-points): from 5 s (bands at 60 k-points) to 6 s (bands at 320 k-points) on 4 vCPUs (AMD EPYC), summing to 17 s.", "BoltzTraP2, band interpolation and Boltzmann transport, 2 runs (4 atoms, 3 bands): 8 s (60 irreducible k-points) and 9 s (146 irreducible k-points) on 4 vCPUs (Intel Xeon).", "Together these used 2.3 vCPU-minutes."]}}